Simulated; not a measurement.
{"material": "amorphous B₅₃N₂₆Si₂₁ at 2.115 g/cm³", "nominal_atomic_percent": {"B": 53.0, "N": 26.0, "Si": 21.0}, "how_its_cells_were_made": "Learned potentials (NEPs) cooled 6 melts of about 100 atoms (starting temperature 3000 to 3300 K) at 7.1 to 120 K/ps, at the stated density. Of several coolings of each, the amorphous one of lowest energy was annealed by the learned potential PET-MAD. The amorphous ones were 4 from NEP89. VASP, in r²SCAN+rVV10 without spin, then relaxed each glass's atoms at 0 K. Springs hindered gas molecules from forming while it was hot. The density is an input. So fast a quench leaves far more dangling bonds than a real film has, and the composition may really crystallise or unmix.", "cell": "Number 1 of 4. One cell's values scatter about the glass's.", "atoms_in_the_cell": {"B": 52, "N": 26, "Si": 21}, "structure": {"method": "A learned potential's quench, last relaxed in r²SCAN+rVV10 by our DFT code.", "cubic_cell_side_angstrom": 10.598, "positions_angstrom": {"B": [[8.53, 6.46, 1.29], [0.65, 5.46, 8.97], [6.07, 9.61, 4.01], [0.56, 5.7, 0.95], [0.66, 1.95, 6.41], [3.39, 7.01, 9.12], [6.79, 6.51, 1.04], [7.43, 6.68, 2.68], [3.07, 9.73, 10.46], [10.05, 3.63, 7.94], [8.45, 2.71, 2.9], [2.69, 9.16, 1.68], [10.5, 9.14, 0.2], [1.53, 7.21, 4.63], [4.82, 1.15, 7.51], [3.82, 7.87, 2.25], [9.22, 8.04, 0.64], [0.89, 9.1, 6.46], [7.57, 5.13, 3.45], [2.01, 7.1, 10.21], [2.54, 8.09, 7.86], [9.02, 9.37, 9.41], [5.58, 1.51, 9.0], [3.23, 5.38, 8.59], [10.17, 0.69, 6.26], [2.15, 7.44, 1.45], [7.88, 7.66, 7.93], [9.6, 0.29, 1.07], [8.81, 9.31, 1.66], [5.53, 8.37, 5.31], [8.85, 7.76, 2.47], [9.23, 10.55, 2.79], [3.15, 2.1, 5.65], [9.6, 1.61, 2.23], [7.88, 3.61, 7.28], [8.66, 9.55, 6.83], [5.25, 10.09, 5.38], [10.07, 10.58, 9.96], [6.43, 8.19, 0.36], [4.96, 9.1, 6.91], [1.42, 0.42, 4.74], [1.83, 3.89, 7.41], [4.16, 8.36, 8.19], [3.4, 3.28, 7.48], [0.62, 7.11, 3.25], [9.13, 4.89, 1.68], [7.49, 5.56, 5.85], [7.87, 7.19, 10.38], [8.63, 5.6, 8.3], [7.87, 8.97, 0.12], [1.66, 8.75, 0.35], [2.26, 7.28, 6.43]], "N": [[0.89, 6.13, 10.21], [7.04, 2.61, 6.65], [1.04, 7.82, 5.86], [8.86, 2.89, 8.1], [2.84, 6.73, 5.16], [8.31, 4.14, 2.62], [4.08, 4.17, 8.41], [8.54, 8.83, 5.59], [1.79, 1.55, 5.57], [9.96, 4.99, 8.49], [1.84, 5.08, 8.21], [7.14, 4.68, 4.77], [8.61, 8.88, 8.1], [5.16, 10.53, 6.74], [8.93, 0.38, 6.81], [3.85, 2.03, 6.96], [1.09, 6.55, 1.99], [7.9, 5.01, 7.12], [9.97, 7.75, 3.46], [7.98, 6.68, 8.99], [1.48, 9.22, 7.79], [0.62, 3.15, 7.2], [10.44, 4.43, 1.29], [0.32, 10.17, 5.46], [7.59, 2.09, 3.92], [7.03, 0.96, 9.01]], "Si": [[5.27, 3.49, 9.44], [4.09, 7.43, 4.24], [1.33, 10.08, 9.31], [5.79, 1.15, 1.57], [9.66, 9.26, 4.32], [2.62, 2.1, 1.42], [4.73, 8.51, 10.02], [7.33, 7.57, 5.97], [7.96, 1.51, 7.66], [2.36, 0.15, 2.9], [5.45, 4.96, 0.72], [4.54, 0.49, 3.6], [7.97, 0.33, 10.32], [6.02, 8.18, 2.39], [4.09, 0.86, 10.54], [7.34, 0.45, 3.33], [4.49, 2.78, 4.35], [4.64, 3.2, 2.07], [6.67, 3.01, 5.03], [0.38, 2.82, 1.65], [3.82, 6.59, 0.56]]}}, "density": {"method": "It's an input.", "g_per_cm3": 2.11}, "pressure": {"method": "The static pressure at that density, in r²SCAN+rVV10 by our DFT code.", "known_error": "It was within 1.5 GPa of VASP's in 19 films. It depends on the quench, and isn't a prediction of a deposited film's stress.", "gpa": -2.0}, "thermal_conductivity": {"method": "Calculated by the harmonic theory of Allen and Feldman, in r²SCAN+rVV10 without spin, by our plane-wave PAW DFT code. That relaxed the cell's atoms again at its volume, to 0.003 eV/Å, and found its force constants by perturbation theory, at 500 eV and the k-point (¼, ¼, ¼). They were interpolated to 4×4×4 wavevectors, with the long-ranged forces of the Born charges. A mode's diffusivity sums its couplings to the others by the heat flux, and we gave that sum's delta function a Gaussian's standard deviation of 1.9 meV, which is four spacings of the lower half of the modes. The modes have Bose–Einstein statistics, and the structure is frozen at every temperature. Anharmonicity, the long free paths of sound waves, any electrons' heat and a film's interfaces are left out.", "known_error": "It failed its check, and can read far too low. For 17 films of silicon nitride, silicon and carbon at room temperature, it gave a median 0.7 of the measured value, and 0.4 to 1.0 for eight in ten. It told them apart no better than one constant does. Hydrogenated silicon came out at a third of the measured value, and a bulk diamond-like carbon at under a tenth. Three carbon films read 0.8 to 1.5 at room temperature, and 0.4 to 0.9 at 100 K.", "cautions": ["Some of these results are doubtful; see the notes after them."], "at_300_k_w_per_m_k": 0.915, "along_x_y_and_z_at_300_k_w_per_m_k": [0.79, 0.966, 0.988], "by_temperature_w_per_m_k": {"100 K": 0.373, "150 K": 0.571, "200 K": 0.721, "250 K": 0.832, "300 K": 0.915, "400 K": 1.02, "500 K": 1.09, "600 K": 1.13}, "notes_on_the_results": {"cautions": ["In this cell, halving or doubling the Gaussian changes the value at 100 K by 12%."]}}, "dielectric_response": {"method": "Perturbation theory in r²SCAN+rVV10 by our DFT code, on a shifted 2×2×2 mesh, with the ions' part from the harmonic modes at Γ. One soft mode can dominate that part in a cell.", "known_error": "These weren't checked against measurements, and defect levels in a quenched cell's gap can inflate them. In 16 cells the electronic constant was a median 7% above that of a method in VASP, and the static one 11%.", "electronic_dielectric_constant": 9.67, "static_dielectric_constant": 13.4, "mean_born_charges_e": {"B": 0.74, "N": -2.59, "Si": 1.38}}, "notes_on_the_results": {"remarks": ["2 of the 6 melts ended with crystallites or stacked layers, and are left out."]}, "run_times": ["r²SCAN+rVV10 relaxation, perturbation theory with a field and Allen–Feldman sums in our DFT code (99 atoms): 487 s on 16 vCPUs (AMD EPYC)."]}